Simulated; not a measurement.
{"formula": "CsMn2P6O18", "space_group": "P-1", "property": "Bader charges", "method": {"name": "r²SCAN+U (U = 1.7 eV on Mn), with Bader's analysis of the density", "program": "our DFT code", "known_error": "In our tests on over 100 crystals, our DFT code's and VASP's mean charges of an element differed by 0.01 e in the median, and by about 0.3 e at most, in perchlorates, where our DFT code's match a calculation with all the electrons."}, "notes": ["Sites are numbered by element in the order of the structure's list, and are given only where an element's atoms differ by 0.05 e or more.", "A Bader charge is not an oxidation state: in a salt it's usually smaller, and in an alloy it also counts how the atoms share the space.", "Our own script averages the atoms' charges, and gives any maximum of the density on a bond between two like atoms of a non-metal or metalloid to those atoms.", "The remaining notes are on the crystal's structure and ground state.", "In our tests on oxides of divalent Mn or Ni, the gap in r²SCAN with a U was mostly too narrow, by up to 1.8 eV.", "r²SCAN+U can choose the wrong magnetic order, or give one to a crystal that really has none."], "values": {"mean_charges_e": {"Cs": 0.94, "Mn": 1.81, "P": 3.88, "O": -1.55}, "charges_of_unlike_sites_e": {"Mn1": 1.96, "Mn2": 1.66, "O1": -1.6, "O2": -1.54, "O3": -1.54, "O4": -1.55, "O5": -1.6, "O6": -1.46, "O7": -1.6, "O8": -1.49, "O9": -1.54}, "mean_basin_volumes_Å3": {"Cs": 40.4, "Mn": 8.9, "P": 2.9, "O": 16.7}}, "structure": {"cell": {"a": 5.22, "b": 8.868, "c": 9.16, "alpha": 89.13, "beta": 74.66, "gamma": 74.64}, "sites": [["Cs", "1a", 0, 0, 0], ["Mn", "1e", 0.5, 0.5, 0], ["Mn", "1f", 0.5, 0, 0.5], ["P", "2i", 0.0497, 0.5439, 0.793], ["P", "2i", 0.0941, 0.7614, 0.542], ["P", "2i", 0.4944, 0.2558, 0.7531], ["O", "2i", 0.1447, 0.6033, 0.6307], ["O", "2i", 0.1576, 0.6102, 0.9051], ["O", "2i", 0.1877, 0.2004, 0.4782], ["O", "2i", 0.1901, 0.8815, 0.6079], ["O", "2i", 0.1915, 0.361, 0.7597], ["O", "2i", 0.257, 0.4353, 0.1701], ["O", "2i", 0.3144, 0.6828, 0.3847], ["O", "2i", 0.4362, 0.7047, 0.1045], ["O", "2i", 0.4999, 0.0902, 0.7274]], "relaxed_in": "r²SCAN+U (U = 1.7 eV on Mn)", "starting_structure": "a calculated one from the Materials Project"}, "ground_state": {"method": "r²SCAN+U", "program": "our DFT code", "energy_above_hull_meV_per_atom": 1, "magnetic_order": "antiferromagnetic"}, "notes_on_the_results": {"notes": ["The basins leave out 5% of the cell, where the density is under 0.001 electrons per bohr³.", "The remaining notes are on the crystal's structure and ground state.", "The crystal's relaxation began in space group P1 with 27 atoms in the primitive cell, and ended within 0.03 Å of the higher symmetry of space group P-1."]}, "run_times": {"this_property": ["Our DFT code, r²SCAN+U single point with Bader charges (54 atoms, 64 k-points, spin-polarised): 2.0 min on 16 vCPUs (AMD EPYC)."]}}